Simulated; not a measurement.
{"material": "amorphous Si₆₄Al₃₁Mg₅ oxide", "family": "silicate glasses and oxynitrides", "design": {"base": "Si", "second": "Al", "second_percent": 31, "third": "Mg", "third_percent": 5, "fourth": null, "fourth_percent": 0, "nitrogen": 0}, "nominal_atomic_percent": {"Al": 11.09, "Mg": 1.79, "O": 64.22, "Si": 22.9}, "method": "One cell of this glass, which learned potentials quenched from the melt and DFT then relaxed. One cell's values scatter about the glass's. Springs kept the hot anions from pairing. So fast a quench leaves more disorder than a real glass has, and the composition may really crystallise or unmix. VASP then calculated the cells in r²SCAN+rVV10 at one k-point, without spin. A cell counts as relaxed if no force is over 0.15 eV/Å. A learned potential proposes how the ions follow a strain or a field, and directions in which it slides are pinned. That can leave one cell's modulus a fifth too high. The moduli are Voigt's averages, an upper bound. Neighbours are counted within 1.32 times the cation's usual distance to its three nearest anions, and their means are over the cations. The mean bond length averages each kind of bond's median. The formation energy is from the elements' crystals and molecules, whose runs had their own cutoff and k-meshes, with no correction. The electrons' responses are plain r²SCAN's. The spectrum is of independent electrons on a finer mesh, with the empty bands raised by HSE06's shift. Tauc's line is fitted where α is 30,000 to 200,000 per cm, and no gap is given where it ends well below the cells' lowest transitions. The index is at 633 nm, from ε∞ in a finite field, with that spectrum's dispersion.", "check_against_measurements": {"summary": "Against measurements on dense films and bulk glasses of oxides and oxynitrides, this method's mean error, and its root-mean-square error in a change, were: density 1% low and 5% (45 cases); Young's modulus 18% low and 21% (29 cases); index 1% high and 3% (34 cases); dielectric constant κ 3% low and 37% (76 cases); Tauc gap 13% low and 23% (31 cases, and 1 with no value). Over amorphous materials of all sorts, they were 1% high and 2% for 50 bond lengths, and 1% high and 13% for 53 coordination numbers. No formation energy or thermal conductivity was compared.", "properties": {"density": {"bar": "met", "least_change_taken_as_resolved": "12%"}, "Young's modulus": {"bar": "missed, with an error in a change of 21% (23% among films), against a bar of 11% and 64% for predicting no change", "least_change_taken_as_resolved": "26%"}, "refractive index": {"bar": "missed, with an error in a change of 4.1% among films, against a bar of 3.5% and 19% for predicting no change", "least_change_taken_as_resolved": "7%"}, "dielectric constant κ": {"bar": "missed, with an error in a change of 37% (45% among films), against a bar of 15% and 90% for predicting no change", "least_change_taken_as_resolved": "57%"}, "Tauc gap": {"bar": "missed, with an error in a change of 23%, against a bar of 9% and 39% for predicting no change", "least_change_taken_as_resolved": "26%"}, "mean bond length": {"bar": "missed, with an error in a change of 2.7% among films, against a bar of 2% and 22% for predicting no change", "least_change_taken_as_resolved": "4%"}, "mean coordination number": {"bar": "missed, with an error in a change of 13% (15% among films), against a bar of 10% and 69% for predicting no change", "least_change_taken_as_resolved": "17%"}}}, "atoms_in_the_cell": {"Al": 12, "Mg": 2, "O": 66, "Si": 23}, "density_g_per_cm3": 2.565, "youngs_modulus_gpa": 98.932, "mean_coordination": 4.216, "mean_bond_length_angstrom": 1.719, "formation_energy_ev_per_atom": -3.016, "static_dielectric_constant": 5.345, "refractive_index": 1.546, "tauc_gap_ev": 6.448, "bulk_modulus_gpa": 68.51, "shear_modulus_gpa": 39.28, "electronic_dielectric_constant": 2.361, "hse06_gap_between_levels_at_gamma_ev": 5.457, "failures": [], "structure_from_the_learned_potential": {"cubic_cell_side_angstrom": 11.039, "positions_angstrom": {"Al": [[0.894, 7.71, 4.193], [8.891, 8.705, 4.018], [10.086, 0.696, 2.58], [3.657, 6.968, 9.781], [5.999, 8.577, 5.097], [6.141, 4.376, 0.649], [4.752, 4.068, 9.535], [10.514, 6.512, 7.805], [6.922, 6.505, 9.524], [3.98, 6.341, 4.828], [5.421, 7.675, 7.564], [3.87, 2.408, 1.241]], "Mg": [[1.985, 8.22, 0.923], [1.881, 4.822, 8.267]], "O": [[10.96, 4.567, 7.832], [5.994, 0.661, 7.698], [0.344, 1.256, 3.481], [1.848, 7.203, 10.209], [4.802, 2.778, 2.723], [8.309, 10.289, 7.775], [6.855, 3.048, 6.987], [2.394, 7.184, 5.337], [10.349, 10.778, 1.171], [2.185, 10.023, 0.462], [8.926, 7.615, 2.314], [7.127, 3.412, 1.818], [9.206, 3.346, 6.023], [4.759, 3.456, 0.143], [2.468, 2.375, 4.453], [7.235, 0.205, 5.515], [1.269, 6.585, 7.541], [7.127, 6.769, 7.716], [5.428, 7.458, 9.372], [7.093, 3.005, 4.353], [8.977, 10.653, 3.57], [0.275, 2.18, 7.105], [7.94, 6.945, 10.855], [4.723, 2.779, 8.451], [6.336, 4.898, 9.97], [2.199, 2.805, 0.892], [2.737, 0.369, 2.782], [10.104, 9.95, 9.652], [10.022, 8.226, 7.652], [8.739, 3.546, 10.995], [0.111, 6.326, 3.457], [10.532, 8.628, 4.531], [7.797, 7.766, 5.258], [3.572, 5.289, 9.216], [4.377, 9.288, 4.681], [6.084, 9.232, 6.82], [10.938, 2.289, 10.636], [7.267, 5.207, 5.558], [1.942, 2.842, 9.197], [4.657, 2.23, 5.883], [3.618, 7.598, 7.857], [3.797, 4.658, 4.958], [4.337, 7.213, 3.205], [8.69, 0.926, 10.511], [9.453, 6.059, 6.51], [8.217, 9.51, 0.464], [6.339, 8.054, 1.559], [2.082, 8.455, 3.072], [1.813, 9.166, 6.99], [4.19, 0.811, 0.688], [3.898, 7.203, 0.57], [9.365, 4.978, 2.025], [9.22, 2.681, 8.572], [1.018, 4.739, 10.586], [10.336, 6.438, 9.552], [2.246, 0.665, 7.576], [1.71, 10.94, 5.17], [6.983, 9.366, 3.789], [10.82, 10.683, 7.172], [0.098, 6.847, 0.982], [9.317, 2.229, 2.269], [5.225, 7.082, 5.816], [5.711, 5.597, 1.741], [6.687, 0.925, 2.954], [4.212, 9.528, 2.018], [2.537, 3.381, 6.863]], "Si": [[6.959, 10.628, 7.009], [10.156, 6.376, 2.224], [7.41, 10.931, 3.936], [9.385, 10.542, 10.968], [7.841, 8.041, 0.973], [3.266, 10.74, 1.348], [7.97, 6.48, 6.276], [0.52, 6.293, 10.514], [3.412, 3.183, 5.45], [9.395, 2.326, 10.122], [6.326, 2.508, 3.043], [9.836, 9.724, 8.055], [1.274, 3.126, 10.696], [1.318, 10.655, 6.698], [7.642, 3.647, 5.725], [10.141, 3.278, 7.355], [5.079, 7.04, 1.66], [8.8, 3.524, 1.579], [1.764, 2.184, 7.713], [2.275, 7.667, 6.954], [5.541, 2.155, 7.259], [1.806, 0.976, 3.949], [3.654, 8.848, 3.349]]}}, "structure_relaxed_by_dft": {"cubic_cell_side_angstrom": 11.032, "positions_angstrom": {"Al": [[0.893, 7.705, 4.188], [8.884, 8.701, 4.023], [10.076, 0.694, 2.584], [3.653, 6.97, 9.773], [5.993, 8.575, 5.096], [6.129, 4.372, 0.644], [4.738, 4.068, 9.531], [10.516, 6.496, 7.794], [6.925, 6.493, 9.516], [3.991, 6.338, 4.825], [5.423, 7.674, 7.568], [3.859, 2.408, 1.242]], "Mg": [[1.977, 8.209, 0.923], [1.888, 4.819, 8.235]], "O": [[10.963, 4.561, 7.828], [6.001, 0.666, 7.7], [0.331, 1.25, 3.502], [1.842, 7.195, 10.203], [4.787, 2.773, 2.726], [8.316, 10.282, 7.772], [6.839, 3.063, 6.98], [2.409, 7.183, 5.323], [10.353, 10.779, 1.172], [2.189, 10.008, 0.452], [8.912, 7.616, 2.319], [7.114, 3.399, 1.808], [9.199, 3.338, 6.01], [4.733, 3.468, 0.147], [2.473, 2.383, 4.433], [7.236, 0.203, 5.51], [1.274, 6.58, 7.524], [7.124, 6.764, 7.712], [5.427, 7.442, 9.373], [7.091, 2.997, 4.345], [8.971, 10.644, 3.558], [0.285, 2.175, 7.1], [7.934, 6.935, 10.857], [4.709, 2.778, 8.449], [6.325, 4.888, 9.962], [2.186, 2.789, 0.903], [2.721, 0.367, 2.774], [10.107, 9.935, 9.65], [10.026, 8.212, 7.643], [8.73, 3.545, 10.983], [0.111, 6.316, 3.457], [10.529, 8.63, 4.528], [7.799, 7.767, 5.26], [3.563, 5.289, 9.203], [4.377, 9.295, 4.683], [6.088, 9.227, 6.822], [10.928, 2.283, 10.617], [7.259, 5.212, 5.537], [1.939, 2.87, 9.197], [4.652, 2.208, 5.877], [3.622, 7.589, 7.852], [3.813, 4.656, 4.966], [4.341, 7.211, 3.206], [8.685, 0.92, 10.496], [9.446, 6.039, 6.51], [8.22, 9.506, 0.467], [6.334, 8.056, 1.564], [2.079, 8.449, 3.07], [1.826, 9.162, 6.978], [4.193, 0.815, 0.691], [3.89, 7.197, 0.571], [9.336, 4.986, 2.02], [9.213, 2.681, 8.555], [0.997, 4.74, 10.624], [10.323, 6.426, 9.539], [2.255, 0.663, 7.604], [1.733, 10.954, 5.181], [6.975, 9.356, 3.788], [10.826, 10.677, 7.177], [0.078, 6.861, 0.981], [9.313, 2.23, 2.261], [5.228, 7.082, 5.818], [5.713, 5.594, 1.738], [6.678, 0.921, 2.946], [4.209, 9.523, 2.019], [2.542, 3.374, 6.858]], "Si": [[6.962, 10.622, 7.008], [10.141, 6.379, 2.228], [7.403, 10.921, 3.928], [9.387, 10.535, 10.963], [7.835, 8.038, 0.976], [3.265, 10.733, 1.343], [7.967, 6.478, 6.272], [0.509, 6.294, 10.512], [3.415, 3.178, 5.444], [9.383, 2.325, 10.107], [6.316, 2.504, 3.038], [9.84, 9.712, 8.052], [1.264, 3.131, 10.698], [1.333, 10.655, 6.704], [7.635, 3.651, 5.714], [10.14, 3.275, 7.34], [5.076, 7.04, 1.659], [8.788, 3.523, 1.576], [1.77, 2.183, 7.722], [2.282, 7.664, 6.942], [5.536, 2.155, 7.258], [1.805, 0.982, 3.948], [3.653, 8.842, 3.352]]}}, "run_times": ["melt and quench on the learned potential PET-MAD-S 1.6 (with VASP's single points, to correct its pressure), 6 runs (98 to 103 atoms): 5,614 to 14,875 s each on 4 vCPUs (AMD EPYC).", "r²SCAN+rVV10 relaxation in VASP, 6 runs (98 to 103 atoms): 253 to 376 s each on 16 vCPUs (AMD EPYC, Intel Xeon).", "r²SCAN response to a field in VASP, 4 runs (98 to 103 atoms): 620 to 1,211 s each on 16 vCPUs (AMD EPYC, Intel Xeon).", "r²SCAN response to a field in VASP (again, by damped steps, as the Born charges had missed their sum rule), 4 runs (98 to 103 atoms): 965 to 1,808 s each on 16 vCPUs (AMD EPYC, Intel Xeon).", "r²SCAN+rVV10 force constants in VASP, 4 runs (98 to 103 atoms): 396 to 590 s each on 16 vCPUs (AMD EPYC, Intel Xeon).", "r²SCAN+rVV10 elastic constants in VASP, 6 runs (98 to 103 atoms): 452 to 1,041 s each on 16 vCPUs (AMD EPYC, Intel Xeon).", "HSE06 levels in VASP, 4 runs (98 to 103 atoms): 117 to 146 s each on 16 vCPUs (AMD EPYC).", "r²SCAN optical spectrum in VASP, 4 runs (98 to 103 atoms): 517 to 740 s each on 16 vCPUs (AMD EPYC)."]}